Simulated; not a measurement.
{"formula": "NiRh2Pt", "space_group": "P4/mmm", "property": "electric field gradients and quadrupole couplings", "method": {"name": "r²SCAN", "program": "our DFT code", "known_error": "These runs use our DFT code's usual PAW data, as the ground state did."}, "notes": ["The gradients are for atoms at rest. Vzz is the tensor's principal value of largest size. A coupling is the size of eQVzz/h, for the isotope's tabulated quadrupole moment Q (Stone, IAEA, INDC(NDS)-0833, 2021).", "Spin–orbit coupling is left out, which can move the gradients at and beside Pt. In our tests it moved some heavy elements' by next to nothing, and Bi's in Bi₂Se₃ by over half.", "We haven't compared a gradient at Pt with measurement, so the known error doesn't cover it.", "The gradients are those of the magnetic state, whose order, uneven filling of the orbitals or slight distortion can give a site a gradient or an asymmetry that the structure's symmetry forbids. Where it makes a site's atoms differ, the largest is given. An NQR line leaves out the hyperfine field of that order, which would split it.", "The remaining notes are on the crystal's structure and ground state.", "r²SCAN can give a metal moments that are too large, or that the real one lacks, and can choose the wrong order."], "caution": "Some of these results are doubtful; see the notes after them.", "values": {"sites": {"Ni": {"Vzz_1e21_V_per_m2": -1.69, "asymmetry": 0.0, "isotope": "61Ni", "quadrupole_coupling_size_MHz": 6.61, "highest_NQR_line_MHz": 3.3}, "Rh": {"Vzz_1e21_V_per_m2": 0.97, "asymmetry": 0.36}, "Pt": {"Vzz_1e21_V_per_m2": -3.89, "asymmetry": 0.0, "Vzz_axis": "along c"}}}, "structure": {"cell": {"a": 3.765, "c": 3.811}, "sites": [["Ni", "1a", 0, 0, 0], ["Rh", "2e", 0, 0.5, 0.5], ["Pt", "1c", 0.5, 0.5, 0]], "relaxed_in": "r²SCAN", "starting_structure": "a calculated one from the Alexandria database"}, "ground_state": {"method": "r²SCAN", "program": "our DFT code", "energy_above_hull_meV_per_atom": 32, "magnetic_order": "ferromagnetic"}, "notes_on_the_results": {"notes": ["By Löwdin's projections in our DFT code, Pt's d orbitals hold 8.89 electrons, and dxy + dx²−y² − (dxz + dyz)/2 − dz² is +0.04, with z along the axis of Vzz. These counts move charge from anions to cations, so they compare only between sites with like neighbours, and to about 0.03 electron. A positive imbalance makes Vzz more positive, but uneven p orbitals, which aren't counted, often outweigh it.", "The gradient at Pt is what is left of large parts that cancel.", "The gradient at Ni is less sure than the known error says. In our repeats of gradients over 0.3 × 10²¹ V/m² that passed our other checks, our DFT code's and VASP's sizes differed by over a quarter at 17 of 48 sites of Ni, against 4% of the sites of most other elements.", "At Ni and Rh, a coarser mesh of k-points may change the gradient by up to a quarter, or by 0.04 × 10²¹ V/m² where it is small."]}, "run_times": {"this_property": ["Our DFT code, r²SCAN single point with electric field gradients (4 atoms, 18,000 k-points, spin-polarised): 80 s on 16 vCPUs (Intel Xeon).", "Our DFT code, r²SCAN single point with electric field gradients on a coarser k-mesh as a check (4 atoms, 7,168 k-points, spin-polarised): 68 s on 4 vCPUs (Intel Xeon).", "Our DFT code, r²SCAN single point (4 atoms, 3,920 k-points, spin-polarised): 86 s on 4 vCPUs (Intel Xeon).", "Together these used 32 vCPU-minutes."]}}